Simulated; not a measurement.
{"formula": "Nd2NCl3", "space_group": "Pbcn", "property": "orbital make-up of the electronic states", "method": {"name": "r²SCAN, with Löwdin's projections of the states", "program": "our DFT code", "known_error": "In our tests on 61 crystals, our DFT code and VASP agreed within 0.05 eV on a centre and 1 point on a share nine times in ten, but another choice of orbitals often changes a share by 10 to 60% of itself, and typically moves a centre by 0.1 eV, or by 0.3 for an early metal's d and 0.7 for a metal's p."}, "notes": ["Our DFT code projects the states on free atoms' orbitals, made orthogonal by Löwdin's method, and our own script averages over energy, so counts and shares are approximate.", "A shell's centre is the mean energy of the middle 80% of its filled states, over all its element's atoms, and its marks are the means around their 10% and 90% points. Its count includes its share of the bonds, so a formally empty shell has one too.", "What a shell has below the lowest energy that is counted, as in the 2s bands of N, O and F, is left out, so its count can be short.", "Energies are from the valence-band top, and states are counted down to −12 eV. A shell may have gaps between its marks, so its centre is a mean and needn't be a level. Weight in a distant band can pull a mark far out, and the centre too.", "The shares of the highest filled and the lowest empty state are means over any states that are degenerate with them. Those within 0.3 eV can differ, since a flatter band nearby can outweigh that state.", "The rest of the states lies in shells that aren't named, such as most elements' outer s, or in no orbital, as between the atoms. Most metals' empty p shells aren't projected on, so their neighbours' counts and shares take in part of that weight.", "The d shell of Nd is wide enough to take in part of the neighbours' states, so its weight in the filled states can be too high.", "The remaining notes are on the crystal's structure and ground state.", "Nd is calculated as trivalent, with its 4f electrons held in the core, so their moment and levels are left out. Its PAW file is pslibrary's, regenerated with an added f projector that was set by agreement with VASP.", "The gap in r²SCAN is usually too narrow, but the 4f levels that are left out, above all Pr's and Tb's, can really lie inside a wide gap, and make the real one narrower still."], "caution": "The crystal's structure or ground state is in some doubt; see the notes after the results.", "structure": {"cell": {"a": 13.475, "b": 6.88, "c": 6.273}, "sites": [["Nd", "8d", 0.0921, 0.1759, 0.0058], ["N", "4c", 0, 0.9925, 0.25], ["Cl", "4c", 0, 0.5017, 0.25], ["Cl", "8d", 0.2173, 0.1418, 0.3991]], "relaxed_in": "r²SCAN", "starting_structure": "a calculated one from the Materials Project"}, "values": {"filled_shells": {"Nd 5d": {"electrons_per_atom": 1.5, "centre_eV": -2.08, "lower_mark_eV": -7.1, "upper_mark_eV": -0.3}, "N 2p": {"electrons_per_atom": 4.0, "centre_eV": -0.52, "lower_mark_eV": -1.4, "upper_mark_eV": -0.1}, "Cl 3p": {"electrons_per_atom": 5.5, "centre_eV": -2.79, "lower_mark_eV": -3.8, "upper_mark_eV": -1.5}}, "shares_within_0.3_eV_of_the_valence_band_top_percent": {"N 2p": 64, "Nd 5d": 17, "Cl 3p": 15, "the rest": 4}, "shares_within_0.3_eV_of_the_conduction_band_bottom_percent": {"Nd 5d": 88, "Cl 3p": 2, "N 2p": 2, "the rest": 8}, "shares_of_the_highest_filled_state_percent": {"N 2p": 63, "Cl 3p": 18, "Nd 5d": 15, "the rest": 3}, "shares_of_the_lowest_empty_state_percent": {"Nd 5d": 91, "Cl 3p": 1, "the rest": 8}}, "ground_state": {"method": "r²SCAN", "program": "our DFT code", "energy_above_hull_meV_per_atom": 0, "magnetic_order_without_4f_moments": "none"}, "notes_on_the_results": {"notes": ["The remaining notes are on the crystal's structure and ground state.", "Learned potentials relaxed some other structures of this formula and put them higher, and DFT didn't calculate them, so one may still be lower."]}, "run_times": {"this_property": ["Our DFT code, r²SCAN single point with density of states (24 atoms, 48 k-points, 360-point k-mesh for the density of states): 68 s on 16 vCPUs (AMD EPYC)."]}}